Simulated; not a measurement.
{"formula": "AgTe2F11", "space_group": "Ima2", "property": "spontaneous polarisation and its reversal", "method": {"name": "r²SCAN, by the Berry phase along a path from a relaxed non-polar structure, at 0 K", "program": "The DFT code, with our own scripts for that structure, the path, the branch and the barrier", "known_error": "In our tests on 22 ferroelectric phases, the polarisation at 0 K was typically 28% from the one measured at finite temperature and usually too high, by half or more in all five with barriers under 5 meV per atom. At worst it was 6.6 times the measured one in SrBi₂Ta₂O₉ and 3.5 times in Sn₂P₂S₆, or 1.9 and 2.3 times other published values, which we took up only after seeing those misses. No measurement tests the barrier or the field."}, "notes": ["The polarisation is the change from the reference, a non-polar structure halfway to the reversed crystal, on the one branch that the Berry phase follows over 7 points of a path from there to the crystal, which are interpolated and not relaxed. It is the charge that this route carries, and one that moves other atoms, or turns whole molecules, can give another size or the opposite sign.", "The reference was relaxed with its symmetry held, and is given with its own axes, origin and order of sites.", "The shifts of the crystal's sites run from the reference to the crystal, and are measured from the mean of the F atoms.", "The reference is the top of the path. Another route could be easier.", "Of three far references that were found, DFT was given only the one that a learned potential, PET-OMat, chose after relaxing each itself. No value here is the potential's.", "References were sought only in the crystal's primitive cell. An antipolar order that needs a larger cell wasn't tried, and could lie far lower, even below the crystal.", "The values leave out spin–orbit coupling.", "The remaining notes are on the crystal's structure and ground state.", "r²SCAN puts Cu's and Ag's filled d levels too high, so such a compound's gap is typically 1 to 2 eV too narrow, and can close."], "caution": "Some of these results are doubtful; see the notes after them.", "structure": {"cell": {"a": 9.91, "b": 10.171, "c": 9.46}, "sites": [["Ag", "4a", 0, 0, 0], ["Te", "4b", 0.25, 0.1817, 0.4657], ["Te", "4b", 0.25, 0.7398, 0.2282], ["F", "4b", 0.25, 0.0422, 0.5888], ["F", "4b", 0.25, 0.172, 0.8503], ["F", "4b", 0.25, 0.6636, 0.8969], ["F", "8c", 0.1064, 0.6409, 0.3346], ["F", "8c", 0.115, 0.6259, 0.6741], ["F", "8c", 0.118, 0.1057, 0.3586], ["F", "8c", 0.1198, 0.2376, 0.0747]], "relaxed_in": "r²SCAN", "starting_structure": "a calculated one from the Alexandria database"}, "values": {"spontaneous_polarisation_μC_per_cm2": 21.9, "switching_barrier_upper_bound_meV_per_atom": 67.8, "polar_well_depth_upper_bound_meV_per_atom": 67.8, "ideal_switching_field_upper_bound_MV_per_cm": null, "its_components_along_the_axes_μC_per_cm2": {"c": -21.9}, "quanta_between_branches_μC_per_cm2": {"c": 31.8}, "shifts_along_the_polarisation_Å": {"Ag": 1.05, "Te1": -0.2, "Te2": 0.47, "F1": 0.21, "F2": -0.44, "F3": 0.2, "F4": 0.55, "F5": 0.11, "F6": -0.28, "F7": -0.37}, "reference_band_gap_eV": 0.47, "reference_energy_above_the_crystal_meV_per_atom": 67.8, "reference_structure": {"space_group": "I4/mcm", "cell": {"a": 9.346, "c": 10.416}, "sites": [["Ag", "4a", 0, 0, 0.25], ["Te", "8h", 0.1665, 0.6665, 0], ["F", "4d", 0, 0.5, 0], ["F", "8h", 0.3069, 0.8069, 0], ["F", "32m", 0.0752, 0.2179, 0.3696]]}}, "ground_state": {"method": "r²SCAN", "program": "dft", "energy_above_hull_meV_per_atom": 36, "magnetic_order": "none"}, "notes_on_the_results": {"notes": ["No switching field is given, since the polarisation, as interpolated over 4 even steps, grows only slowly along part of the path, or falls there.", "The path has a gap at every point that was calculated.", "Another reference, in space group I2_12_12_1, lies 72.1 meV per atom above the crystal. Its unrelaxed path's barrier is 72.1 meV per atom. By that route the polarisation would be 9.9 μC/cm² along +c, since other atoms end in other places, and so more or less charge is carried across the crystal.", "The search went on to far references, which take a large shear, or a shift of over 1.2 Å for some atom or 0.56 Å as a root mean square. Their paths' values are printed only for comparison, since a real crystal may well not switch by so long a route.", "A far one, in space group F222, lies 118 meV per atom above the crystal. Its unrelaxed path's barrier is 138 meV per atom, and it carries 13.9 μC/cm²."]}, "run_times": {"this_property": ["r²SCAN relaxation, 9 runs (28 atoms): from 12 s (96 k-points, 2 steps) to 86 s (3×3×3 k-mesh, 26 steps) on 16 vCPUs, summing to 4.2 min.", "r²SCAN single point with band energies, 5 runs (28 atoms): from 12 s (4×4×4 k-mesh, bands at 5 k-points) to 38 s (3×3×3 k-mesh, bands at 55 k-points) on 16 vCPUs, summing to 2.1 min.", "r²SCAN single point with band energies (28 atoms, 3×3×3 k-mesh, bands at 4 k-points): 35 s on 4 vCPUs (Intel Xeon).", "r²SCAN single point with Berry-phase polarisation, 8 runs (28 atoms, 4×4×4 k-mesh): 54 to 80 s each on 4 vCPUs (Intel Xeon), summing to 9.1 min.", "r²SCAN single point with Berry-phase polarisation, 15 runs (28 atoms, 4×4×4 k-mesh): 20 to 41 s each on 16 vCPUs (Intel Xeon), summing to 7.4 min.", "The learned potential PET-OMat, screening of polarisation-switching paths (28 atoms, 3 paths): 55 s on 4 vCPUs (AMD EPYC).", "Together these used 4.4 vCPU-hours."]}}